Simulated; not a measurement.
{"stack_from_the_bottom_up": "Al3Sc(111) | about 7.5 C atoms per nm² | Al3Sc(111)", "subject": "The electrical resistance and the adhesion of a join that holds foreign atoms, such as an etch, a precursor or the air leaves, as at the floor of a via in a chip's wiring.", "series": ["Conductors on both sides of about 7.5 C atoms per nm² (what changes is the conductor)", "C between two crystals of Al3Sc(111) (what changes is its amount)", "About 7.5 foreign atoms per nm² between two crystals of Al3Sc(111) (what changes is their element)"], "method": {"structure": "Plane-wave PAW r²SCAN in our DFT code, at 0 K, with a smooth cutoff centred on 450 eV and no spin–orbit coupling. The slab has 127 atoms and 87 Å², with vacuum beyond it and a dipole correction. Its crystals share one plane lattice, at which each bulk was relaxed along the normal. Each lead's outer planes keep that bulk's spacing, and the upper ones move as one block. The rest was relaxed with 12 k-points in the plane and 0.2 eV of Gaussian smearing, without spin.", "search": "The learned potentials PET-MAD-XS and PET-MAD proposed forms, in 2,475 relaxations and short anneals. Those varied each crystal's translation and twin, the foreign atoms' places, those of a compound's unlike atoms, and the number of each lead's atoms at its face (by whole formula units), which come from or go to its bulk. The first, independent searches ended 0.07, 0.13, 0.14 and 0.14 J/m² over PET-MAD's lowest, and others went on from their forms, so a lower one may well exist. r²SCAN relaxed 12 forms, and the lowest that kept both leads' crystals whole is given. The faces, their orientation and the repeat were chosen, and the foreign atoms were kept at the join and from forming a gas's molecules, so their loss wasn't tried.", "resistance": "Landauer transmission at zero bias between two semi-infinite perfect crystals, from plane-wave PAW DFT in our DFT code, in r²SCAN, PBEsol and LAK (the meta-GGA of Lebeda, Aschebrock and Kümmel), all on one structure. The junction's potential comes from a slab of 223 atoms, with about 15 Å or more of each crystal, k-points that span 38 Å or more, a Gaussian smearing of 0.1 eV and no search for lower electronic states. Each crystal's potential comes from a bulk run of its own. The plane waves fade out smoothly around 390 eV in r²SCAN, 390 eV in PBEsol and 570 eV in LAK. The conductance per area, G, is averaged over the electrons' energies at 300 K, with the atoms at rest, and is summed over 709 inequivalent k-points in r²SCAN, which the program refined. With G₁ and G₂ the perfect crystals' ballistic conductances, the specific resistance is 1/G − (1/G₁ + 1/G₂)/2, a formula that takes the arriving electrons' directions to be randomised. 1 fΩ m² is 10⁻¹⁵ Ω m².", "adhesion": "The work of separation is the least that was found for a cut at the join, with the foreign atoms free to take any place on either face, so a fast crack may need more. The leads' atoms only relax after each such move, though that can rebuild a face. None comes from or goes to the bulk on parting, so the faces keep any vacancies of the join. The potentials relaxed 701 partings, and r²SCAN their best 6. Those came from two independent searches, whose works agreed within 0.01 J/m². They tried other places for the foreign atoms only in cuts that ran among them or within about a plane of the nearest, though then from any depth, and only relaxed the other cuts. Since that had left out the weakest of their cuts, two more searches tried other places there too, in 630 partings. r²SCAN relaxed 6 of those, and none was over 0.01 J/m² lower. Each half keeps the stack's plane lattice, and was shaken and relaxed by r²SCAN, with no other search for reconstructions. The energies are single points with 22 k-points and 0.15 eV of smearing, extrapolated to none, each with a search for lower electronic states, which tries other magnetic orders in r²SCAN only. PBEsol and RPBE use r²SCAN's structures, scaled evenly to their own mean volume of the two leads."}, "checks_and_errors": {"resistance": "This method missed its lab check. On sharp joins of 27 pairs of elemental metals, the main method differed from the resistances measured in cold, mostly sputtered multilayers by a factor of 1.8 on average, with 16 too high, and several off by over threefold. A magnet counted by a quarter of the sum of its two spins' resistances. Without the 4 pairs that mix most in those samples the mean factor was 1.6. Where two pairs' measurements differ by over 75%, it ordered them rightly 83% of the time. Through a layer of h-BN it was many orders of magnitude under the one measurement, whose transferred sheet may not have been in clean contact. We found no usable measurement for a conducting liner, a residue or a compound's join. As a second code, SIESTA with TBtrans repeated 88 of our smaller junctions in PBEsol, on the same structures and by the same formula. Of those, 53 had a liner or residue, and 81 were drawn at random. It gave no result on 2 more. It hadn't finished 2 more. Our DFT code's whole resistance differed from SIESTA's by a median 1.9%, and by at most 17%.", "adhesion": "Works of adhesion missed our lab check, on 12 similar pairs, nearly all with Cu. Clean cells at 0 K differed from the measurements, most of which were made hot, by 99% of their size on average (10 too high).", "our_tests_of_these_stacks": "In 12 stacks, longer leads with refined k-points moved the resistance by under 4%, but by 9% through graphene. In eight, denser k-points moved the work by under 1%. The structure is far less sure. Nearly tied forms have differed twofold in resistance. In ten such joins a repeat of 1.6 to 2 times the area, with nearly the same amount, changed the resistance by a median 11% and by up to 33%. It changed the work by a median 11% and by up to 43%, except that the weakest join's doubled. Those changes include any misses of the searches. In 12 drawn at random, a search of twice the effort from another seed ended over 0.01 J/m² lower twice and higher twice, by up to 0.09 J/m² (about 4% of a typical work). ", "limits": "A join with foreign atoms is in the lowest form that was found with the conductors' faces free to rearrange, and not as a process would leave it. Leads of one conductor are aligned or twinned, so their clean join has no ordinary grain boundary and little or no resistance, whereas two conductors' has its own. The repeat is too small for wide islands. Semilocal functionals can make an oxide or a halide conduct too well."}, "layers_in_r²SCAN": {"lower Al3Sc": {"crystal": "L12", "surface_cells": 3, "principal_strains_in_the_plane_percent": [0.0, 0.0], "strain_along_the_normal_percent": 0.0}, "C": {"atoms": {"C": 7}, "atoms_per_nm2": 8.1, "range_of_their_heights_A": 0.0}, "upper Al3Sc": {"crystal": "L12", "surface_cells": 3, "principal_strains_in_the_plane_percent": [0.0, 0.0], "strain_along_the_normal_percent": 0.0, "least_angle_between_its_closest_rows_and_those_of_the_crystal_below_deg": 0, "orientation": "the lower lead's"}, "the_conductor's_atoms_at_the_join_beyond_two_perfect_faces": 0}, "resistance": {"by_method": {"r²SCAN": {"specific_resistance_fOhm_m2": 1.93, "conductance_per_fOhm_m2": 0.2656, "perfect_crystal's_ballistic_conductance_per_fOhm_m2": 0.545, "percent_of_channels_reflected": 51.3, "program's_estimate_of_the_k_sum's_error_in_the_conductance_percent": 0.6}, "PBEsol": {"specific_resistance_fOhm_m2": 1.98, "conductance_per_fOhm_m2": 0.2626, "perfect_crystal's_ballistic_conductance_per_fOhm_m2": 0.546, "percent_of_channels_reflected": 51.9, "program's_estimate_of_the_k_sum's_error_in_the_conductance_percent": 0.7}, "LAK": {"specific_resistance_fOhm_m2": 1.91, "conductance_per_fOhm_m2": 0.267, "perfect_crystal's_ballistic_conductance_per_fOhm_m2": 0.544, "percent_of_channels_reflected": 50.9, "program's_estimate_of_the_k_sum's_error_in_the_conductance_percent": 0.8}}, "range_across_methods_as_percent_of_their_mean": 3.6, "what_it_adds_to_a_via_of_10_by_10_nm_in_r²SCAN_ohm": 19.3}, "adhesion": {"the weakest cut": {"work_of_separation_J_m2": {"r²SCAN": 2.31, "PBEsol": 2.43, "RPBE": 1.92}, "C_atoms_on_each_half": {"lower": 0, "upper": 7}, "outer_layers_of_each_relaxed_half_ending_at_its_face": {"lower": "9 Al + 3 Sc / 9 Al + 3 Sc", "upper": "9 Al + 3 Sc / 7 C / 9 Al + 3 Sc"}, "work_functions_of_the_parted_faces_in_r²SCAN_eV": {"lower half": 4.33, "upper half": 3.82}}}, "other_low_forms": [{"upper_lead's_orientation": "turned by 180° about the normal from the given form's", "r²SCAN_energy_over_the_given_form_J_m2": 0.002, "r²SCAN_specific_resistance_fOhm_m2": 1.77}, {"upper_lead's_orientation": "turned by 180° about the normal from the given form's", "r²SCAN_energy_over_the_given_form_J_m2": 0.046, "r²SCAN_specific_resistance_fOhm_m2": 2.34}], "with_copper_for_comparison": {"Cu(111) | about 7.5 C atoms per nm² | Cu(111)": {"specific_resistance_fOhm_m2": {"r²SCAN": 0.567, "PBEsol": 0.557, "LAK": 0.581}, "work_of_separation_J_m2": {"r²SCAN": 2.4, "PBEsol": 2.69, "RPBE": 1.56}}}, "bonds_and_charges_in_r²SCAN": {"C": {"its_atoms": {"C": {"atoms": 7, "mean_bader_charge_e": -3.11}}, "their_neighbours": {"C-C": {"shortest_A": 3.01}, "C-Al": {"shortest_A": 1.99, "within_2.36_A": {"for_each_atom": 4.3, "mean_A": 2.02}}, "C-Sc": {"shortest_A": 2.19, "within_2.65_A": {"for_each_atom": 1.7, "mean_A": 2.19}}}, "the_leads'_atoms_that_it_touches_beyond_that_range": {"Al": {"atoms": 18, "mean_bader_charge_e": 0.77}, "Sc": {"atoms": 6, "mean_bader_charge_e": 1.45}}}, "the leads' deeper relaxed planes": {"lower Al3Sc": {"Al": {"atoms": 18, "mean_bader_charge_e": -0.46}, "Sc": {"atoms": 6, "mean_bader_charge_e": 1.28}}, "upper Al3Sc": {"Sc": {"atoms": 6, "mean_bader_charge_e": 1.28}, "Al": {"atoms": 18, "mean_bader_charge_e": -0.46}}}, "net_bader_charge_e_per_nm2": {"C": -25.1}}, "notes": ["From the bottom up, the repeat's layers of atoms around the C are 9 Al + 3 Sc / 9 Al + 3 Sc / 7 C / 9 Al + 3 Sc / 9 Al + 3 Sc, with 2.5, 1.2, 1.2 and 2.5 Å between their mean heights. The plane there that the fewest bonds between the leads' atoms cross has 85% as many as in the lower crystal, counting a bond as fading from 2.98 to 3.32 Å."], "structure": {"about": "The relaxed slab. Its first 24 atoms and its next 24 are perfect crystal, which the lower and the upper lead continue.", "cell_A": [[10.0101, 0.0, 0.0], [-5.005, 8.669, 0.0], [0.0, 0.0, 35.0]], "atoms_A": [["Al", -1.668, 5.779, 8.859], ["Al", 3.337, 2.89, 8.859], ["Al", 8.342, 0.0, 8.859], ["Al", 0.834, 1.445, 8.859], ["Al", 0.834, 7.224, 8.859], ["Al", 5.839, 4.334, 8.859], ["Al", 0.834, 4.334, 8.859], ["Al", 5.839, 1.445, 8.859], ["Al", -4.171, 7.224, 8.859], ["Sc", -1.668, 2.89, 8.859], ["Sc", 3.337, 0.0, 8.859], ["Sc", 3.337, 5.779, 8.859], ["Al", 1.668, 0.0, 6.5], ["Al", 1.668, 5.779, 6.5], ["Al", 6.673, 2.89, 6.5], ["Al", -0.834, 4.334, 6.5], ["Al", 4.171, 1.445, 6.5], ["Al", 4.171, 7.224, 6.5], ["Al", -0.834, 7.224, 6.5], ["Al", 4.171, 4.334, 6.5], ["Al", -0.834, 1.445, 6.5], ["Sc", -3.337, 5.779, 6.5], ["Sc", 1.668, 2.89, 6.5], ["Sc", 6.673, 0.0, 6.5], ["Sc", 1.667, 2.89, 25.725], ["Sc", 6.672, 0.0, 25.725], ["Sc", -3.338, 5.779, 25.725], ["Al", 4.17, 4.335, 25.725], ["Al", -0.835, 1.445, 25.725], ["Al", -0.835, 7.224, 25.725], ["Al", 4.17, 1.445, 25.725], ["Al", 4.17, 7.224, 25.725], ["Al", -0.835, 4.335, 25.725], ["Al", 1.667, 5.779, 25.725], ["Al", 6.672, 2.89, 25.725], ["Al", 1.667, 0.0, 25.725], ["Sc", 3.336, 0.0, 28.084], ["Sc", 3.336, 5.779, 28.084], ["Sc", -1.669, 2.89, 28.084], ["Al", 5.838, 1.445, 28.084], ["Al", -4.172, 7.224, 28.084], ["Al", 0.833, 4.335, 28.084], ["Al", 0.833, 7.224, 28.084], ["Al", 5.838, 4.335, 28.084], ["Al", 0.833, 1.445, 28.084], ["Al", 3.336, 2.89, 28.084], ["Al", 8.341, 0.0, 28.084], ["Al", -1.669, 5.779, 28.084], ["Al", -1.757, 5.779, 16.236], ["Al", 3.388, 2.945, 16.023], ["Al", 3.389, 8.614, 16.024], ["Al", 0.761, 1.429, 16.023], ["Al", 0.878, 7.301, 16.236], ["Al", 5.861, 4.263, 16.024], ["Al", 0.878, 4.258, 16.236], ["Al", 5.766, 1.461, 16.023], ["Al", -4.149, 7.296, 16.024], ["Sc", 8.273, 2.77, 15.954], ["Sc", 3.268, 0.12, 15.954], ["Sc", 3.473, 5.779, 15.954], ["Al", 1.677, -0.006, 13.577], ["Al", 1.659, 5.779, 13.653], ["Al", 6.682, 2.896, 13.578], ["Al", -0.829, 4.342, 13.652], ["Al", 4.174, 1.436, 13.579], ["Al", 4.163, 7.22, 13.578], ["Al", -0.829, 7.217, 13.652], ["Al", 4.163, 4.338, 13.578], ["Al", -0.831, 1.454, 13.579], ["Sc", -3.333, 5.779, 13.595], ["Sc", 1.669, 2.891, 13.595], ["Sc", 6.674, -0.002, 13.595], ["Al", -0.005, 2.896, 11.233], ["Al", 5.0, -0.006, 11.233], ["Al", 5.011, 5.779, 11.217], ["Al", -2.494, 7.227, 11.234], ["Al", 2.501, 4.343, 11.233], ["Al", 7.506, 1.439, 11.217], ["Al", 2.501, 1.45, 11.217], ["Al", 2.501, 7.216, 11.233], ["Al", -2.494, 4.332, 11.234], ["Sc", 0.001, 0.0, 11.245], ["Sc", -0.001, 5.779, 11.281], ["Sc", 5.006, 2.89, 11.245], ["Sc", 1.737, 2.77, 18.628], ["Sc", 6.743, 0.12, 18.628], ["Sc", 6.537, 5.779, 18.629], ["Al", 4.149, 4.263, 18.558], ["Al", -0.761, 1.429, 18.56], ["Al", -0.878, 7.301, 18.346], ["Al", 4.244, 1.461, 18.56], ["Al", 4.149, 7.296, 18.558], ["Al", -0.878, 4.258, 18.346], ["Al", 1.756, 5.779, 18.346], ["Al", 6.622, 2.945, 18.559], ["Al", -3.388, 8.614, 18.559], ["Sc", 3.336, -0.001, 20.988], ["Sc", 3.333, 5.78, 20.988], ["Sc", -1.669, 2.891, 20.988], ["Al", 5.836, 1.436, 21.004], ["Al", -4.163, 7.221, 21.005], ["Al", 0.829, 4.342, 20.93], ["Al", 0.829, 7.217, 20.93], ["Al", 5.847, 4.338, 21.005], ["Al", 0.831, 1.454, 21.004], ["Al", 3.327, 2.896, 21.005], ["Al", 8.333, -0.006, 21.005], ["Al", -1.659, 5.78, 20.93], ["Sc", 0.0, 5.78, 23.303], ["Sc", 5.003, 2.89, 23.338], ["Sc", -0.002, 0.0, 23.338], ["Al", 2.493, 7.227, 23.35], ["Al", -2.502, 4.343, 23.35], ["Al", 2.504, 1.439, 23.367], ["Al", 2.493, 4.332, 23.35], ["Al", 7.509, 1.451, 23.367], ["Al", -2.502, 7.216, 23.35], ["Al", 5.009, -0.006, 23.35], ["Al", 4.998, 5.779, 23.366], ["Al", 0.004, 2.896, 23.35], ["C", 7.401, 4.273, 17.291], ["C", 2.609, 4.273, 17.291], ["C", 0.0, 5.779, 17.291], ["C", 0.0, 2.767, 17.291], ["C", -2.609, 7.285, 17.291], ["C", 2.609, 7.285, 17.291], ["C", 5.005, 0.123, 17.291]]}, "run_times": ["r²SCAN relaxation of a bulk crystal, in our DFT code (4 atoms): 8 s on 16 vCPUs (AMD EPYC).", "r²SCAN relaxation of the bulk crystals on their common plane lattice, in our DFT code (4 atoms): 22 s on 16 vCPUs (AMD EPYC).", "search for the stack's forms with the learned potentials PET-MAD-XS and PET-MAD, 10 runs (127 atoms): 1,182 to 2,735 s each on 16 vCPUs (AMD EPYC, Intel Xeon).", "r²SCAN relaxation of the stack, in our DFT code, 12 runs (127 atoms): 13 to 20 s each on one H200.", "r²SCAN single point, in our DFT code, 5 runs (48 to 127 atoms): 17 to 33 s each on one H200.", "search for the weakest cut with the learned potentials PET-MAD-XS and PET-MAD, 4 runs (127 atoms): 364 to 440 s each on 16 vCPUs (AMD EPYC, Intel Xeon).", "r²SCAN relaxation of one of the parted halves, in our DFT code, 12 runs (48 to 79 atoms): 7 to 13 s each on one H200.", "r²SCAN relaxation of one of the parted halves, in our DFT code, 12 runs (48 to 79 atoms): 48 to 163 s each on 16 vCPUs (AMD EPYC, Intel Xeon).", "PBEsol relaxation of a bulk crystal, in our DFT code (4 atoms): 8 s on 16 vCPUs (AMD EPYC).", "PBEsol single point, in our DFT code, 3 runs (48 to 127 atoms): 13 to 18 s each on one H200.", "RPBE relaxation of a bulk crystal, in our DFT code (4 atoms): 12 s on 16 vCPUs (AMD EPYC).", "RPBE single point, in our DFT code, 3 runs (48 to 127 atoms): 11 to 19 s each on one H200.", "r²SCAN transmission in our DFT code, 4 runs (223 atoms): 44 to 298 s each on one H200.", "PBEsol transmission in our DFT code, 2 runs (223 atoms): 64 to 339 s each on one H200.", "LAK transmission in our DFT code, 2 runs (223 atoms): 107 to 426 s each on one H200."]}